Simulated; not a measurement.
{"formula": "CaAl4O7", "space_group": "C2/c", "property": "point defect", "of": {"defect": "interstitial Al"}, "method": {"name": "DD-RSH-CAM supercell at one k-point, with the atoms held where r²SCAN left them after a search in PBEsol, and corrected for its size", "program": "VASP 6.6.1, with our DFT code for the band gap and the permittivities, and pydefect 0.10.1 for the correction", "known_error": "This sort of defect wasn't checked systematically, but donors' levels deeper than 0.1 eV were 0.4 eV from measured ones on average, and anion vacancies' 0.2 eV."}, "notes": ["Charges from +3 to +1 were calculated, in a supercell of 96 atoms whose images lie 10.4 Å apart. There, at one mean-value k-point, away from Γ, VASP relaxed eight defect structures with PBEsol, and then, with r²SCAN, the best at each charge that the defect held. A relaxation stops, often at its first step in the second functional, once it is predicted to gain under 4 meV more in the first or 8 meV in the second, and that gain is counted. One that runs out of steps may have up to 50 meV left. The size correction (after Kumagai and Oba) uses a static permittivity of 6.2 to 13.5 by axis.", "Only its likeliest places were calculated, so a lower one may have been missed. Only the nearest neighbours are listed, so longer bonds may be left out.", "In our tests on nine oxides of Zn, Cd or main-group metals, DD-RSH-CAM's gap was always wider than the measured one, by 0.7 eV on average. So this gap may be too wide, and levels may lie nearer one edge or both than is given.", "The remaining notes are on the crystal's structure and ground state.", "The gap in r²SCAN is typically 20 to 30% too narrow, by our tests."], "caution": "Some of these results are doubtful; see the notes after them.", "structure": {"cell": {"a": 12.855, "b": 8.876, "c": 5.449, "beta": 106.51}, "sites": [["Ca", "4e", 0, 0.1937, 0.25], ["Al", "8f", 0.1204, 0.4405, 0.7442], ["Al", "8f", 0.1632, 0.0861, 0.8038], ["O", "4e", 0, 0.4681, 0.25], ["O", "8f", 0.1152, 0.0532, 0.0689], ["O", "8f", 0.1185, 0.2549, 0.6489], ["O", "8f", 0.1929, 0.4436, 0.0808]], "relaxed_in": "r²SCAN", "starting_structure": "a measured one from the Crystallography Open Database"}, "values": {"host_band_gap_eV": 8.29, "stable_charges": null, "transition_levels": [{"charges": "+3/+1", "above_valence_band_eV": 5.88, "below_conduction_band_eV": 2.4}, {"charges": "+1/0", "above_valence_band_eV": null, "below_conduction_band_eV": null}]}, "ground_state": {"method": "r²SCAN", "program": "our DFT code", "energy_above_hull_meV_per_atom": 3, "magnetic_order": "none"}, "notes_on_the_results": {"notes": ["VASP then ran DD-RSH-CAM on three of the defect's structures and on the perfect cell, with the atoms held. Those are the states that were stable in r²SCAN or might become so, and the hybrid hasn't tested any other charge. The valence-band top is the perfect cell's highest level, moved by r²SCAN's step from its k-point to the true top, and the gap of 8.3 eV is DD-RSH-CAM's by our DFT code. DD-RSH-CAM's share of exact exchange falls from 100% at short range to 37% at long range, which is the inverse of the crystal's electronic permittivity, and is half way between at 0.3 Å.", "The study in r²SCAN has these doubts. No charge more negative than +1 was calculated. The defect may rearrange again to take more carriers, so which of those are stable isn't known. The hybrid ran only on its structures, so a level beside a charge of 0 isn't settled here either.", "As the Fermi level rises through the gap, the defect's charge seems to go from +3 to +1, then 0. (+3/+1) lies 5.88 eV above the valence-band top and 2.40 eV below the conduction-band bottom. It takes more than one electron at once (negative U), and there the charge +2 lies 0.39 eV higher. (+1/0) is shallow: no supercell had that charge, and a hydrogen-like model with a calculated band mass of 0.44 free-electron masses binds it by roughly 0.091 eV. No negative state was found to be stable in the gap.", "Counting from the valence-band top, the study from r²SCAN's energies, in HSE06's gap of 5.8 eV, has (+3/+1) at 4.19 eV; (+1/0) shallow, about 0.091 eV from the conduction-band bottom by a hydrogen-like model. That puts (+3/+1) 1.64 eV below HSE06's conduction-band bottom. Not all of that study's levels are settled.", "At a charge of +3, it has 4 O at 1.81 Å. At a charge of +1, it has 2 O at 1.87 to 1.99 Å, and one O atom has moved 0.8 Å away from it.", "No run was made at a charge of 0, so a deeper state there isn't ruled out. No run was made at a negative charge, since the search stops where PBEsol shows no level of the defect's own for more electrons, so such a state isn't ruled out. No search was made for a distortion that traps its electron on the host's atoms, and one so light is taken to stay free."]}, "run_times": {"this_property": ["Our DFT code, r²SCAN DFPT permittivity and Born charges with their ground state (24 atoms, 36 k-points, further k-points of its own for the field's response): 15 s on 16 vCPUs (AMD EPYC).", "Our DFT code, RPA@r²SCAN dielectric matrix at one q-point with its ground state (24 atoms, 2 k-points, 1,243 empty bands, 150 eV screening cutoff): 21 s on 16 vCPUs (AMD EPYC).", "Our DFT code, DD-RSH-CAM single point (24 atoms, 30 k-points): 73 s on 16 vCPUs (AMD EPYC).", "Our DFT code, r²SCAN single point (24 atoms, 36 k-points): 13 s on 4 vCPUs (AMD EPYC).", "Our DFT code, HSE06 single point (24 atoms, 30 k-points): 58 s on 16 vCPUs (AMD EPYC).", "Our DFT code, r²SCAN single point with band energies (24 atoms, 60 k-points, bands at 4 k-points): 16 s on 4 vCPUs (AMD EPYC).", "Our DFT code, r²SCAN DFPT Γ-point phonons, permittivity and Born charges with their ground state (24 atoms, 36 k-points, further k-points of its own for the field's response): 36 s on 16 vCPUs (AMD EPYC).", "pydefect, finite-size charge corrections, 14 runs: 2 to 3 s each on 4 vCPUs (AMD EPYC), summing to 34 s.", "Its runs, timed or not, include those on the perfect crystal, and the semilocal search for the defect's structures."]}}